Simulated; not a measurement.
{"formula": "K2MnW3O12", "space_group": "R-3m", "property": "band gap", "method": {"name": "HSE06, without phonons or spin–orbit coupling, but for the values that name the coupling", "program": "dft", "known_error": "In our tests on 44 magnetic insulators of 3d metals, HSE06 missed the measured gap, mostly an edge of absorption, by 0.7 eV on average, and was usually too wide."}, "notes": ["The least direct gap is taken within one spin.", "HSE06's band edges were sought on its k-mesh, at points where the ground state's bands lie at or near their edges, and where its own levels pointed to a narrower gap. So a place that symmetry doesn't fix is usually taken from those bands, and is only rough.", "Excitations within a partly filled d shell can absorb light far below this gap.", "That is with the moments along c, and is only an estimate, since a magnet's band edges may be other states in the two methods.", "Coordinates of k are in the reciprocal axes of the conventional cell.", "The remaining notes are on the crystal's structure and ground state.", "r²SCAN+U can choose the wrong magnetic order, or give one to a crystal that really has none."], "structure": {"cell": {"a": 7.234, "c": 17.139}, "sites": [["K", "6c", 0, 0, 0.3573], ["Mn", "3a", 0, 0, 0], ["W", "9d", 0.5, 0, 0.5], ["O", "18h", 0.1222, 0.8778, 0.9371], ["O", "18h", 0.124, 0.876, 0.1917]], "relaxed_in": "r²SCAN+U (U = 1.7 eV on Mn and 3 eV on W)", "starting_structure": "a calculated one from the Alexandria database"}, "values": {"band_gap_eV": 2.82, "gap_type": "between opposite spins", "valence_top_at": "zone-boundary point k = (0, 0, 1.5)", "conduction_bottom_at": "Γ", "least_direct_gap_eV": 3.07, "least_direct_gap_at": "near k = (0.27, 0, 0.25)", "band_gap_with_spin_orbit_eV": 2.78, "sizes_of_the_largest_moments_within_atomic_spheres_μB": {"Mn": 2.54}}, "ground_state": {"method": "r²SCAN+U", "program": "dft", "energy_above_hull_meV_per_atom": 32, "band_gap_eV": 1.99, "band_gap_with_spin_orbit_eV": 1.95, "magnetic_order": "ferromagnetic"}, "notes_on_the_results": {"notes": ["The valence top is in the minority spin, and the conduction bottom in the other.", "The gap with spin–orbit coupling is HSE06's, less the 0.04 eV that the coupling takes from the gap in r²SCAN+U on this structure."]}, "run_times": {"this_property": ["HSE06 single point with band energies (18 atoms, 3×3×3 k-mesh, bands at 5 k-points, spin-polarised): 54 s on 16 vCPUs (Intel Xeon)."]}}